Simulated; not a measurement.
{"defect": "a vacancy of Ga", "place": "7.1 Å into the GaAs from interface 2, the lower (110) face of GaAs under HfO₂", "stack": "HfO₂ on GaAs(110)", "series": ["the Ga vacancy in a stack of HfO₂ on GaAs(110), by its depth at interface 2, the lower (110) face of GaAs under HfO₂"], "model": "The clean cell has 217 atoms and is 11.3 × 12.0 Å in the plane. It repeats 16 Å of GaAs and 11 Å of amorphous HfO₂, with no vacuum. The cell is a periodic stack of 16 Å of GaAs(110), at its own r²SCAN lattice in the plane, and 11 Å of amorphous HfO₂, of about 9.7 g/cm³. The channel's two faces have 10 As–Hf, 10 Ga–O, 2 Ga–H and 2 As–H bonds. The film has just enough oxygen to close every shell. The learned potentials NEP89 and PET-MAD melted the film and cooled it over about 160 ps, with restraints that kept the faces' chosen bonds, the layers and a small dipole, and kept it from crystallising. It was chosen from several such quenches for a clean gap and a weak field in the channel, in r²SCAN. r²SCAN made and undid 12 defects in it, to let it settle, and relaxed its atoms and its period. A real interface has many local structures, and this is only one model. Its faces' As was allowed to bond to the film's metal but not to O, which sets a large dipole. One As atom there is threefold. In HSE06 the film's bands, and probably its defects' levels with them, lie 1.1 eV lower against the channel than on a cation-terminated (001) face, and the barrier for electrons is 1.0 eV in place of 2.1.", "method": "Plane-wave PAW DFT in our DFT code, with waves that fade out about a cutoff of 510 eV and end at 561, the one k-point (¼, ¼, ¼) and 0.01 eV of Gaussian smearing. The meta-GGA r²SCAN and the screened hybrid HSE06 each relaxed all the atoms, at a fixed lattice. The learned potential PET-MAD, which knows no charge, relaxed 70 starts near this site and proposed 32 forms. Rough neutral single points, and then the relaxed states' orbitals, suggested which charges could be stable with the Fermi level between about -0.2 and 1.5 eV on HSE06's scale below. No charge past ±4 was tried, nor past ±2 in a cell that differs from the clean one only by an O atom or an added H. r²SCAN relaxed the likeliest forms, and some that were built by rule, with the charge +3, +2, +1, 0, −1, −2 or −3. In each charge that it held, it also relaxed any new form among the lowest two that another learned potential found from those forms and 32 or more distortions. That search had two rounds, whose starts and forms are counted together, repeats included. The second had more and other distortions, and handed up to twice as many forms to r²SCAN. HSE06 relaxed the lowest of them and further starts, with the charge +3, +2, +1, 0, −1, −2 or −3. Each charge's lowest state was then solved again, in every functional, with a free spin and a search for lower electronic states. A charge counts only if it stays at the defect. Its periodic images are removed by this study's own solution of Komsa and Pasquarello's model, with a Gaussian charge and a fitted dipole between layers of calculated permittivity, lined up at the far atoms. As a check, HSE06 relaxed each state again in a cell of twice the area, without that search. A layer's band edges are calculated apart, in the same functional on a k-mesh, and lined up by the potential at its inner atoms. They are the bulk material's, and lack a thin layer's confinement, though a monolayer's are those of the lone sheet. A crystal's have r²SCAN's shift from spin–orbit coupling, which nothing else has, and a glass's lie in the tails of its bands. No energy has vibrations or temperature.", "known_errors": "Against 10 measured levels of dangling bonds at Si and SiC under SiO₂, HSE06 was 0.58 eV off on average (28% of the gap). That failed our check, as it did no better between like cases than predicting no change. On Si its +1/0 levels were on average 0.31 eV too low (28%), and its 0/−1 levels 0.13 eV too high (12%). On SiC those of a C adatom over a second-layer C, which may not be the measured centre, were 2.01 eV too high (62%). Against 46 measured levels of main-group defects in bulk crystals, placed in the middle of such stacks' channels, HSE06 gave a value for 43, and was 0.13 eV off on average (7% of the gap). That missed our marks, but beat predicting no change between like cases. Against 24 measured levels of transition metals placed likewise, HSE06 was 0.18 eV off on average (13% of the gap). That passed our check. Against 9 measured levels in insulators, which are less surely assigned, HSE06 gave a value for 7, and was 0.54 eV off on average (8% of the insulator's calculated gap), mostly too low. That missed our marks, but beat predicting no change between like cases. Against 36 measured valence offsets at insulators, HSE06 was 0.73 eV off on average (36% of their size), mostly too low. That missed our marks, but beat predicting no change between like cases. HSE06's isotropic hyperfine couplings were a median of 22% from 9 measured ones. That missed our marks, but beat predicting no change between like cases. This stack's HSE06 barrier for holes from GaAs into amorphous HfO₂, as a mean over its interfaces, is 0.92 eV (38%) over the median of 3 laboratories' measurements, which span 0.8 eV. This stack's HSE06 barrier for electrons from the valence edge of GaAs into amorphous HfO₂, as a mean over its interfaces, is 1.04 eV (32%) under one laboratory's measurement. A 4×4 k-mesh moved r²SCAN's formation energies of seven defects by up to 0.03 eV (about 1%) in a stack on Si that is 12 Å wide, and a Si vacancy's by 0.18 eV (about 5%) in one of 11 Å. The search for forms had one round unless the method says two, and it can miss a lower one, above all in a glass. After one round, a harder search put some charge over 0.1 eV lower in r²SCAN in 18 of 70 random defects, by 0.55 eV on average (19% of those formation energies) and up to 1.3. After two, a third round did so in 8 of 50 others, by 0.47 eV on average (23% of those formation energies) and up to 1.0. A state with fewer than two unpaired electrons had our DFT code's light search for lower electronic states, and its standard one lowered none of 180 such states. In 139 defects, VASP's r²SCAN levels on the same structures differed by 0.02 eV on average (0.8% of the first layer's HSE06 gap).", "notes": ["In HSE06's charge +3, +2, +1 and 0 a neighbouring As has moved into the vacant site and left its own, which makes another defect. So a level between such a charge and another joins two different defects.", "In charge 0 the atoms ended in different forms in HSE06 and r²SCAN, so part of their difference is one of structure.", "At a level outside the gap of GaAs, one of the two charges would in time give its carrier to those bands. It stays at the defect here, since this thin cell's gap is wider or its own atoms hold it."], "conventions": "Edges, levels and orbitals count from each functional's own valence edge of GaAs, where that layer comes nearest to the defect. A formation energy has the Fermi level there, and exchanges atoms with α-Ga. A solid element has its r²SCAN structure, a dense k-mesh, and no spin unless it's Cr, Mn, Fe, Co or Ni. A hybrid's energy for a metal is a doubtful zero, as the program often warned there of an unstable state, and its search lowered Co and Ni by 0.1 to 0.3 eV an atom. Atoms keep their numbers in the clean stack. The near atoms' places count from the defect's centre, with z across the layers. Each is at its periodic image nearest that, so a bond may cross the cell's edge. An IAO charge is an atom's charge in our DFT code's intrinsic atomic orbitals. A distortion includes any shift of whole layers against each other, which so small a cell can exaggerate.", "the_site_in_the_clean_stack_in_HSE06": {"atoms": [{"atom": "Ga42", "bonds_angstrom": ["As 2.445", "As 2.451", "As 2.452", "As 2.462"], "bond_angles_degrees": [107.8, 108.7, 108.9, 109.8, 110.7, 110.8], "iao_charge": 0.08}], "distances_between_its_neighbours_angstrom": [3.96, 3.99, 4.0, 4.02, 4.03, 4.04]}, "band_edges_eV": {"HSE06": {"GaAs": {"valence": 0.0, "conduction": 1.25}, "amorphous HfO₂": {"valence": -3.19, "conduction": 2.36}}, "HISS": {"GaAs": {"valence": 0.0, "conduction": 1.62}, "amorphous HfO₂": {"valence": -3.63, "conduction": 2.73}}, "TASK": {"GaAs": {"valence": 0.0, "conduction": 1.56}, "amorphous HfO₂": {"valence": -2.84, "conduction": 2.48}}, "r²SCAN": {"GaAs": {"valence": 0.0, "conduction": 0.85}, "amorphous HfO₂": {"valence": -2.65, "conduction": 1.79}}, "G₀W₀ from HSE06, in the bulk crystal, on HSE06's scale, with no like correction to the defect's levels": {"known_error": "G₀W₀'s edges aren't shown to be better than the hybrids'. It has no vertex terms or vibrations, its gap of Si is 1.41 eV, or 26% over the 1.12 measured at room temperature, and a start from r²SCAN made seven crystals' gaps 6 to 15% narrower.", "GaAs": {"valence": -0.58, "conduction": 0.91}}}, "lowest held charges as the Fermi level rises through the gap of GaAs": {"HSE06": ["+3", "+1", "−2", "−3"], "HISS": ["+3", "+1", "−1", "−2", "−3"], "TASK": ["+1", "−1", "−2", "−3"], "r²SCAN": ["+1", "−1", "−2", "−3"]}, "charge_transition_levels": [{"charges": "+3/+2", "eV": {"HSE06": 0.33, "HISS": 0.53, "TASK": 0.18, "r²SCAN": 0.07}, "against GaAs": {"in the gap": ["HSE06", "HISS", "TASK", "r²SCAN"]}, "in_HSE06": {"both_charges_can_be_the_lowest": false, "mass_weighted_distortion_angstrom_root_u": 5.4, "from the edges of GaAs, eV": {"over_valence": 0.33, "under_conduction": 0.92}, "from the edges of amorphous HfO₂, eV": {"over_valence": 3.52, "under_conduction": 2.03}, "at the fixed atoms of charge +3": {"vertical_level_eV": 0.66, "relaxation_energy_eV": 0.33}, "at the fixed atoms of charge +2": {"vertical_level_eV": -0.21, "relaxation_energy_eV": 0.54}, "eV in a cell of twice the area": 0.39}}, {"charges": "+3/+1", "eV": {"HSE06": 0.04, "HISS": 0.27, "TASK": -0.2, "r²SCAN": -0.17}, "against GaAs": {"in the gap": ["HSE06", "HISS"], "under the valence edge": ["TASK", "r²SCAN"]}, "in_HSE06": {"both_charges_can_be_the_lowest": true, "mass_weighted_distortion_angstrom_root_u": 30.3, "note": "The two charges differ in their bonds, so the distortion and any relaxation energy include that rebonding, which may have a barrier.", "from the edges of GaAs, eV": {"over_valence": 0.04, "under_conduction": 1.21}, "from the edges of amorphous HfO₂, eV": {"over_valence": 3.23, "under_conduction": 2.32}, "eV in a cell of twice the area": 0.06}}, {"charges": "+2/+1", "eV": {"HSE06": -0.26, "HISS": 0.01, "TASK": -0.58, "r²SCAN": -0.41}, "against GaAs": {"under the valence edge": ["HSE06", "TASK", "r²SCAN"], "in the gap": ["HISS"]}, "in_HSE06": {"both_charges_can_be_the_lowest": false, "mass_weighted_distortion_angstrom_root_u": 29.7, "note": "The two charges differ in their bonds, so the distortion and any relaxation energy include that rebonding, which may have a barrier.", "from the edges of GaAs, eV": {"over_valence": -0.26, "under_conduction": 1.5}, "from the edges of amorphous HfO₂, eV": {"over_valence": 2.94, "under_conduction": 2.62}, "at the fixed atoms of charge +2": {"vertical_level_eV": 0.64, "relaxation_energy_eV": 0.89}, "eV in a cell of twice the area": -0.27}}, {"charges": "+1/0", "eV": {"HSE06": 0.83, "HISS": 1.09, "TASK": 0.73, "r²SCAN": 0.28}, "against GaAs": {"in the gap": ["HSE06", "HISS", "TASK", "r²SCAN"]}, "in_HSE06": {"both_charges_can_be_the_lowest": false, "mass_weighted_distortion_angstrom_root_u": 5.8, "from the edges of GaAs, eV": {"over_valence": 0.83, "under_conduction": 0.41}, "from the edges of amorphous HfO₂, eV": {"over_valence": 4.03, "under_conduction": 1.53}, "at the fixed atoms of charge +1": {"vertical_level_eV": 1.34, "relaxation_energy_eV": 0.5}, "at the fixed atoms of charge 0": {"vertical_level_eV": 0.42, "relaxation_energy_eV": 0.41}, "eV in a cell of twice the area": 0.83}}, {"charges": "+1/−1", "eV": {"HSE06": 0.45, "HISS": 0.58, "TASK": 0.21, "r²SCAN": 0.11}, "against GaAs": {"in the gap": ["HSE06", "HISS", "TASK", "r²SCAN"]}}, {"charges": "+1/−2", "eV": {"HSE06": 0.42, "HISS": 0.58, "TASK": 0.25, "r²SCAN": 0.13}, "against GaAs": {"in the gap": ["HSE06", "HISS", "TASK", "r²SCAN"]}, "in_HSE06": {"both_charges_can_be_the_lowest": true, "mass_weighted_distortion_angstrom_root_u": 21.0, "note": "The two charges differ in their bonds, so the distortion and any relaxation energy include that rebonding, which may have a barrier.", "from the edges of GaAs, eV": {"over_valence": 0.42, "under_conduction": 0.83}, "from the edges of amorphous HfO₂, eV": {"over_valence": 3.61, "under_conduction": 1.94}, "eV in a cell of twice the area": 0.43}}, {"charges": "0/−1", "eV": {"HSE06": 0.07, "HISS": 0.07, "TASK": -0.32, "r²SCAN": -0.06}, "against GaAs": {"in the gap": ["HSE06", "HISS"], "under the valence edge": ["TASK", "r²SCAN"]}, "in_HSE06": {"both_charges_can_be_the_lowest": false, "mass_weighted_distortion_angstrom_root_u": 19.6, "note": "The two charges differ in their bonds, so the distortion and any relaxation energy include that rebonding, which may have a barrier.", "from the edges of GaAs, eV": {"over_valence": 0.07, "under_conduction": 1.18}, "from the edges of amorphous HfO₂, eV": {"over_valence": 3.27, "under_conduction": 2.29}, "at the fixed atoms of charge 0": {"vertical_level_eV": 1.29, "relaxation_energy_eV": 1.22}, "eV in a cell of twice the area": 0.1}}, {"charges": "−1/−2", "eV": {"HSE06": 0.35, "HISS": 0.58, "TASK": 0.32, "r²SCAN": 0.16}, "against GaAs": {"in the gap": ["HSE06", "HISS", "TASK", "r²SCAN"]}, "in_HSE06": {"both_charges_can_be_the_lowest": false, "mass_weighted_distortion_angstrom_root_u": 3.7, "from the edges of GaAs, eV": {"over_valence": 0.35, "under_conduction": 0.9}, "from the edges of amorphous HfO₂, eV": {"over_valence": 3.54, "under_conduction": 2.02}, "at the fixed atoms of charge −1": {"vertical_level_eV": 0.64, "relaxation_energy_eV": 0.29}, "at the fixed atoms of charge −2": {"vertical_level_eV": 0.15, "relaxation_energy_eV": 0.2}, "eV in a cell of twice the area": 0.36}}, {"charges": "−2/−3", "eV": {"HSE06": 0.67, "HISS": 0.89, "TASK": 0.64, "r²SCAN": 0.5}, "against GaAs": {"in the gap": ["HSE06", "HISS", "TASK", "r²SCAN"]}, "in_HSE06": {"both_charges_can_be_the_lowest": true, "from the edges of GaAs, eV": {"over_valence": 0.67, "under_conduction": 0.58}, "from the edges of amorphous HfO₂, eV": {"over_valence": 3.86, "under_conduction": 1.69}, "at the fixed atoms of charge −2": {"vertical_level_eV": 0.96, "relaxation_energy_eV": 0.3}, "at the fixed atoms of charge −3": {"vertical_level_eV": 0.49, "relaxation_energy_eV": 0.17}, "eV in a cell of twice the area": 0.54}}], "U = E(q+1) + E(q−1) − 2E(q), in eV, by q": {"+2": {"HSE06": -0.59, "HISS": -0.53, "TASK": -0.75, "r²SCAN": -0.47}, "+1": {"HSE06": 1.09, "HISS": 1.08, "TASK": 1.31, "r²SCAN": 0.68}, "0": {"HSE06": -0.76, "HISS": -1.02, "TASK": -1.05, "r²SCAN": -0.33}, "−1": {"HSE06": 0.27, "HISS": 0.51, "TASK": 0.64, "r²SCAN": 0.22}, "−2": {"HSE06": 0.32, "HISS": 0.31, "TASK": 0.31, "r²SCAN": 0.34}}, "charge_states": [{"charge": "+3", "formation_energy_eV": {"HSE06": 3.22, "HISS": 3.13, "r²SCAN": 3.88}, "in_HSE06": {"net_spin_moment_mu_B": 0, "atoms": [{"atom": "As54", "bonds_angstrom": {"As26": 2.469, "As47": 2.48, "As44": 2.49}, "bond_angles_degrees": [102.0, 102.2, 104.0], "iao_charge": 0.09, "iao_charge_in_the_clean_stack": -0.08}, {"atom": "As47", "bonds_angstrom": {"Ga58": 2.473, "As54": 2.48, "Ga36": 2.491, "Ga40": 2.501}, "bond_angles_degrees": [105.3, 108.1, 108.1, 108.8, 108.8, 117.3], "iao_charge": 0.01, "iao_charge_in_the_clean_stack": -0.08}, {"atom": "As26", "bonds_angstrom": {"Ga15": 2.447, "As54": 2.469, "Ga27": 2.489, "Ga30": 2.516}, "bond_angles_degrees": [108.1, 108.2, 109.4, 109.5, 110.7, 110.9], "iao_charge": 0.02, "iao_charge_in_the_clean_stack": -0.08}, {"atom": "As44", "bonds_angstrom": {"Ga59": 2.476, "Ga33": 2.485, "As54": 2.49, "Ga37": 2.505}, "bond_angles_degrees": [105.5, 107.3, 107.7, 107.8, 110.1, 118.3], "iao_charge": 0.01, "iao_charge_in_the_clean_stack": -0.08}, {"atom": "Ga52", "bonds_angstrom": {"As64": 2.386, "As51": 2.394, "As41": 2.397}, "bond_angles_degrees": [115.3, 119.6, 120.7], "iao_charge": 0.24, "iao_charge_in_the_clean_stack": 0.08}, {"atom": "Ga53", "bonds_angstrom": {"As65": 2.39, "As38": 2.392, "As49": 2.393}, "bond_angles_degrees": [114.0, 119.9, 120.5], "iao_charge": 0.23, "iao_charge_in_the_clean_stack": 0.08}, {"atom": "Ga63", "bonds_angstrom": {"As71": 2.392, "As70": 2.393, "As74": 2.406}, "bond_angles_degrees": [116.8, 117.5, 119.8], "iao_charge": 0.23, "iao_charge_in_the_clean_stack": 0.08}], "distances_across_the_defect_angstrom": {"As54–As26": 2.47, "As54–As47": 2.48, "As54–As44": 2.49, "As47–As26": 3.85, "As26–As44": 3.86, "As47–As44": 3.92}, "new_bonds_angstrom": {"As26–As54": 2.47, "As44–As54": 2.49, "As47–As54": 2.48}, "broken_bonds_angstrom": {"Ga52–As54": 4.24, "Ga53–As54": 4.25, "As54–Ga63": 4.25}, "largest_move_of_a_host_atom_angstrom": {"within 5 Å": 2.24, "beyond": 0.13}, "localised_orbitals": [{"eV": 0.61, "spin": "both", "filling": 0.0, "share_on_the_near_atoms": 0.59, "largest_shares": {"Ga52": 0.14, "Ga53": 0.13, "Ga63": 0.1, "As54": 0.07}}, {"eV": 1.2, "spin": "both", "filling": 0.0, "share_on_the_near_atoms": 0.54, "largest_shares": {"As54": 0.11, "Ga52": 0.09, "Ga53": 0.08, "Ga63": 0.07}}, {"eV": 1.31, "spin": "both", "filling": 0.0, "share_on_the_near_atoms": 0.53, "largest_shares": {"Ga63": 0.12, "As54": 0.12, "Ga53": 0.07, "As47": 0.05}}], "included_correction_for_periodic_images_eV": 0.47, "near_atoms_angstrom": {"As54": [0.15, 0.0, 0.16], "As47": [-1.36, 1.95, -0.1], "As44": [-1.36, -1.96, -0.12], "As26": [1.38, 0.01, -1.98], "Ga15": [-0.16, 0.0, -3.88], "Ga58": [-2.76, 1.97, 1.94], "Ga59": [-2.8, -1.99, 1.9], "Ga40": [0.05, 4.02, -0.13], "Ga37": [0.06, -4.02, -0.19], "Ga27": [2.81, -2.02, -2.06], "Ga36": [-2.84, 2.0, -2.1], "Ga33": [-2.87, -2.02, -2.09], "Ga30": [2.83, 2.06, -2.16], "Ga63": [-0.19, -0.07, 4.39], "Ga52": [3.15, 2.43, 1.9], "Ga53": [3.16, -2.38, 1.98], "As70": [-1.31, 2.0, 3.95], "As71": [-1.4, -2.08, 3.91], "As49": [1.44, -4.03, 1.85], "As51": [1.38, 4.04, 1.96], "As41": [4.29, 2.01, -0.17], "As38": [4.3, -2.0, -0.09], "As64": [4.22, 2.02, 3.99], "As65": [4.29, -1.96, 4.05], "As74": [1.5, -0.07, 6.11]}}, "change of HSE06's formation energy in a cell of twice the area, eV": 0.0, "higher_forms_without_the_electronic_search": {"r²SCAN": [{"eV_higher": 0.1, "net_spin_moment_mu_B": 0, "new_bonds_angstrom": {"As26–As47": 2.48, "As44–As47": 2.5, "As47–As54": 2.47}, "broken_bonds_angstrom": {"Ga36–As47": 4.31, "Ga40–As47": 4.28, "As47–Ga58": 4.15}}, {"eV_higher": 1.42, "net_spin_moment_mu_B": 0}]}}, {"charge": "+2", "formation_energy_eV": {"HSE06": 3.55, "HISS": 3.66, "r²SCAN": 3.95}, "in_HSE06": {"net_spin_moment_mu_B": 1, "atoms": [{"atom": "As54", "bonds_angstrom": {"As26": 2.476, "As47": 2.485, "As44": 2.511}, "bond_angles_degrees": [101.9, 102.1, 103.7], "iao_charge": 0.12, "iao_charge_in_the_clean_stack": -0.08}, {"atom": "As47", "bonds_angstrom": {"Ga58": 2.475, "As54": 2.485, "Ga36": 2.489, "Ga40": 2.501}, "bond_angles_degrees": [105.1, 107.9, 108.4, 108.7, 109.1, 117.4], "iao_charge": 0.0, "iao_charge_in_the_clean_stack": -0.08}, {"atom": "As26", "bonds_angstrom": {"Ga15": 2.443, "As54": 2.476, "Ga27": 2.487, "Ga30": 2.518}, "bond_angles_degrees": [108.0, 109.0, 109.2, 109.3, 110.6, 110.6], "iao_charge": 0.01, "iao_charge_in_the_clean_stack": -0.08}, {"atom": "As44", "bonds_angstrom": {"Ga33": 2.473, "Ga59": 2.473, "Ga37": 2.497, "As54": 2.511}, "bond_angles_degrees": [105.1, 107.3, 107.3, 108.1, 110.1, 118.7], "iao_charge": -0.01, "iao_charge_in_the_clean_stack": -0.08}, {"atom": "Ga52", "bonds_angstrom": {"As64": 2.444, "As51": 2.461, "As41": 2.463}, "bond_angles_degrees": [106.6, 109.4, 110.7], "iao_charge": 0.0, "iao_charge_in_the_clean_stack": 0.08}, {"atom": "Ga53", "bonds_angstrom": {"As65": 2.4, "As38": 2.403, "As49": 2.407}, "bond_angles_degrees": [112.2, 118.2, 118.9], "iao_charge": 0.18, "iao_charge_in_the_clean_stack": 0.08}, {"atom": "Ga63", "bonds_angstrom": {"As70": 2.398, "As71": 2.405, "As74": 2.414}, "bond_angles_degrees": [115.3, 117.2, 118.6], "iao_charge": 0.2, "iao_charge_in_the_clean_stack": 0.08}], "distances_across_the_defect_angstrom": {"As54–As26": 2.48, "As54–As47": 2.49, "As54–As44": 2.51, "As47–As26": 3.85, "As26–As44": 3.88, "As47–As44": 3.93}, "new_bonds_angstrom": {"As26–As54": 2.48, "As44–As54": 2.51, "As47–As54": 2.49}, "broken_bonds_angstrom": {"Ga52–As54": 3.74, "Ga53–As54": 4.13, "As54–Ga63": 4.15}, "largest_move_of_a_host_atom_angstrom": {"within 5 Å": 2.22, "beyond": 0.09}, "hirshfeld_spins": {"Ga52": 0.35, "Ga53": 0.07, "As64": 0.06}, "hyperfine_couplings_MHz": [{"atom": "Ga52", "isotope": "Ga-69", "isotropic": 1172.1, "principal_values": [1100.8, 1102.8, 1312.6]}, {"atom": "As54", "isotope": "As-75", "isotropic": 610.6, "principal_values": [594.8, 616.6, 620.5]}, {"atom": "As44", "isotope": "As-75", "isotropic": 100.0, "principal_values": [84.2, 85.6, 130.2]}, {"atom": "As64", "isotope": "As-75", "isotropic": 70.9, "principal_values": [52.3, 56.5, 104.0]}], "localised_orbitals": [{"eV": -0.16, "spin": "up", "filling": 1.0, "share_on_the_near_atoms": 0.54, "largest_shares": {"Ga52": 0.29, "As64": 0.06, "Ga53": 0.06, "As54": 0.05}}, {"eV": 0.62, "spin": "down", "filling": 0.0, "share_on_the_near_atoms": 0.58, "largest_shares": {"Ga52": 0.19, "Ga53": 0.11, "Ga63": 0.08, "As54": 0.06}}, {"eV": 1.1, "spin": "up", "filling": 0.0, "share_on_the_near_atoms": 0.54, "largest_shares": {"Ga63": 0.15, "Ga53": 0.14, "Ga52": 0.08, "As54": 0.07}}, {"eV": 1.3, "spin": "down", "filling": 0.0, "share_on_the_near_atoms": 0.54, "largest_shares": {"Ga63": 0.11, "As54": 0.1, "Ga52": 0.09, "Ga53": 0.07}}], "included_correction_for_periodic_images_eV": 0.21, "near_atoms_angstrom": {"As54": [0.15, 0.0, 0.18], "As47": [-1.36, 1.96, -0.09], "As44": [-1.38, -1.97, -0.12], "As26": [1.39, 0.02, -1.96], "Ga15": [-0.16, 0.01, -3.86], "Ga58": [-2.77, 1.97, 1.94], "Ga59": [-2.81, -1.98, 1.9], "Ga52": [2.82, 1.97, 1.91], "Ga37": [0.05, -4.01, -0.17], "Ga27": [2.81, -2.02, -2.04], "Ga40": [0.06, 4.03, -0.08], "Ga36": [-2.85, 2.0, -2.08], "Ga33": [-2.88, -2.02, -2.08], "Ga30": [2.86, 2.06, -2.12], "Ga53": [3.09, -2.27, 1.99], "Ga63": [-0.13, -0.05, 4.32], "As70": [-1.31, 2.0, 3.94], "As71": [-1.39, -2.05, 3.9], "As49": [1.45, -4.02, 1.85], "As51": [1.42, 3.99, 1.96], "As41": [4.24, 2.01, -0.1], "As38": [4.29, -1.99, -0.08], "As64": [4.19, 2.02, 3.94], "As65": [4.29, -1.96, 4.04], "As74": [1.51, -0.07, 6.1]}}, "change of HSE06's formation energy in a cell of twice the area, eV": 0.06, "higher_forms_without_the_electronic_search": {"r²SCAN": [{"eV_higher": 0.06, "net_spin_moment_mu_B": 1, "new_bonds_angstrom": {"As26–As44": 2.5, "As26–As47": 2.5, "As26–As54": 2.52}, "broken_bonds_angstrom": {"Ga15–As26": 3.43, "As26–Ga27": 4.16, "As26–Ga30": 4.33}}]}}, {"charge": "+1", "formation_energy_eV": {"HSE06": 3.29, "HISS": 3.67, "r²SCAN": 3.55}, "in_HSE06": {"net_spin_moment_mu_B": 0, "atoms": [{"atom": "As54", "bonds_angstrom": {"As44": 2.46, "Ga52": 2.465, "Ga53": 2.477, "Ga63": 2.494}, "bond_angles_degrees": [105.3, 105.8, 107.0, 111.0, 113.2, 113.9], "iao_charge": 0.0, "iao_charge_in_the_clean_stack": -0.08}, {"atom": "As47", "bonds_angstrom": {"Ga40": 2.467, "As44": 2.481, "Ga58": 2.491, "Ga36": 2.497}, "bond_angles_degrees": [106.4, 106.8, 108.7, 109.5, 111.1, 114.1], "iao_charge": 0.0, "iao_charge_in_the_clean_stack": -0.08}, {"atom": "As26", "bonds_angstrom": {"Ga15": 2.448, "As44": 2.463, "Ga27": 2.488, "Ga30": 2.491}, "bond_angles_degrees": [100.6, 107.0, 108.4, 110.7, 110.9, 118.4], "iao_charge": 0.0, "iao_charge_in_the_clean_stack": -0.08}, {"atom": "As44", "bonds_angstrom": {"As54": 2.46, "As26": 2.463, "As47": 2.481}, "bond_angles_degrees": [103.6, 103.8, 104.9], "iao_charge": 0.12, "iao_charge_in_the_clean_stack": -0.08}, {"atom": "Ga33", "bonds_angstrom": {"As35": 2.489, "As32": 2.518, "As23": 2.617, "Ga59": 2.793}, "bond_angles_degrees": [94.9, 95.2, 101.7, 105.8, 106.1, 148.0], "iao_charge": 0.0, "iao_charge_in_the_clean_stack": 0.08}, {"atom": "Ga37", "bonds_angstrom": {"As29": 2.388, "As49": 2.389, "As45": 2.402}, "bond_angles_degrees": [115.7, 117.1, 119.8], "iao_charge": 0.22, "iao_charge_in_the_clean_stack": 0.08}, {"atom": "Ga59", "bonds_angstrom": {"As55": 2.484, "As60": 2.507, "As71": 2.612, "Ga33": 2.793}, "bond_angles_degrees": [95.7, 97.6, 101.0, 102.8, 106.3, 148.9], "iao_charge": 0.01, "iao_charge_in_the_clean_stack": 0.08}], "distances_across_the_defect_angstrom": {"As54–As44": 2.46, "As26–As44": 2.46, "As47–As44": 2.48, "As54–As26": 3.87, "As47–As26": 3.89, "As54–As47": 3.92}, "new_bonds_angstrom": {"As26–As44": 2.46, "Ga33–Ga59": 2.79, "As44–As47": 2.48, "As44–As54": 2.46}, "broken_bonds_angstrom": {"Ga33–As44": 3.72, "Ga37–As44": 4.27, "As44–Ga59": 3.66}, "largest_move_of_a_host_atom_angstrom": {"within 5 Å": 2.34, "beyond": 0.18}, "localised_orbitals": [{"eV": 1.29, "spin": "both", "filling": 0.0, "share_on_the_near_atoms": 0.55, "largest_shares": {"Ga37": 0.25, "As44": 0.07, "As47": 0.05, "Ga59": 0.04}}, {"eV": 1.37, "spin": "both", "filling": 0.0, "share_on_the_near_atoms": 0.46, "largest_shares": {"Ga59": 0.13, "Ga33": 0.13, "As71": 0.05, "As44": 0.04}}, {"eV": 1.68, "spin": "both", "filling": 0.0, "share_on_the_near_atoms": 0.51, "largest_shares": {"As44": 0.14, "As26": 0.07, "As54": 0.06, "As47": 0.04}}], "included_correction_for_periodic_images_eV": 0.06, "near_atoms_angstrom": {"As44": [-0.03, -0.14, 0.0], "As47": [-1.32, 1.98, -0.04], "As54": [1.48, 0.07, 1.93], "As26": [1.48, 0.07, -1.94], "Ga59": [-2.83, -2.05, 1.36], "Ga15": [-0.14, -0.04, -3.78], "Ga33": [-2.84, -2.11, -1.43], "Ga58": [-2.78, 1.95, 1.98], "Ga63": [0.0, -0.08, 3.93], "Ga53": [2.89, -1.97, 1.91], "Ga36": [-2.83, 1.97, -2.03], "Ga40": [0.08, 4.01, -0.08], "Ga27": [2.87, -1.99, -2.0], "Ga52": [2.87, 2.1, 1.9], "Ga30": [2.9, 2.1, -2.13], "As71": [-1.48, -2.01, 3.6], "Ga37": [0.27, -4.39, -0.15], "As23": [-1.46, -2.09, -3.65], "As60": [-4.22, -0.03, 1.88], "As49": [1.46, -3.97, 1.87], "As32": [-4.19, -0.06, -1.98], "As29": [1.5, -4.04, -2.17], "As45": [-1.45, 5.96, -0.2], "As55": [-4.26, -4.02, 1.88], "As35": [-4.25, -4.05, -2.08]}}, "change of HSE06's formation energy in a cell of twice the area, eV": 0.04, "higher_forms_without_the_electronic_search": {"HSE06": [{"eV_higher": 1.1, "net_spin_moment_mu_B": 2}], "r²SCAN": [{"eV_higher": 0.06, "net_spin_moment_mu_B": 0, "new_bonds_angstrom": {"As26–As44": 2.49, "Ga33–Ga37": 2.82, "As44–As47": 2.49, "As44–As54": 2.47}, "broken_bonds_angstrom": {"Ga33–As44": 3.72, "Ga37–As44": 3.7, "As44–Ga59": 4.18}}, {"eV_higher": 0.1, "net_spin_moment_mu_B": 0, "new_bonds_angstrom": {"As26–As54": 2.48, "As44–As54": 2.51, "As47–As54": 2.49, "Ga53–Ga63": 2.8}, "broken_bonds_angstrom": {"Ga52–As54": 4.23, "Ga53–As54": 3.7, "As54–Ga63": 3.67}}, {"eV_higher": 0.17, "net_spin_moment_mu_B": 0, "new_bonds_angstrom": {"As26–As47": 2.49, "Ga36–Ga40": 2.81, "As44–As47": 2.5, "As47–As54": 2.47}, "broken_bonds_angstrom": {"Ga36–As47": 3.73, "Ga40–As47": 3.7, "As47–Ga58": 4.15}}, {"eV_higher": 0.45, "net_spin_moment_mu_B": 0, "new_bonds_angstrom": {"As26–As54": 2.52, "As47–As54": 2.55}, "broken_bonds_angstrom": {"Ga53–As54": 3.86, "As54–Ga63": 3.96}}, {"eV_higher": 0.52, "net_spin_moment_mu_B": 0, "new_bonds_angstrom": {"As26–As44": 2.52, "As26–As47": 2.54}, "broken_bonds_angstrom": {"As26–Ga27": 3.93, "As26–Ga30": 4.12}}, {"eV_higher": 0.58, "net_spin_moment_mu_B": 2}, {"eV_higher": 0.63, "net_spin_moment_mu_B": 0}]}}, {"charge": "0", "formation_energy_eV": {"HSE06": 4.13, "HISS": 4.75, "r²SCAN": 3.82}, "in_HSE06": {"net_spin_moment_mu_B": 1, "atoms": [{"atom": "As54", "bonds_angstrom": {"As44": 2.465, "Ga52": 2.467, "Ga53": 2.485, "Ga63": 2.49}, "bond_angles_degrees": [104.9, 105.5, 106.7, 112.4, 112.7, 114.0], "iao_charge": 0.0, "iao_charge_in_the_clean_stack": -0.08}, {"atom": "As47", "bonds_angstrom": {"Ga40": 2.476, "Ga58": 2.488, "Ga36": 2.493, "As44": 2.498}, "bond_angles_degrees": [105.7, 105.9, 107.8, 109.6, 110.9, 116.3], "iao_charge": -0.02, "iao_charge_in_the_clean_stack": -0.08}, {"atom": "As26", "bonds_angstrom": {"Ga15": 2.446, "As44": 2.469, "Ga30": 2.493, "Ga27": 2.498}, "bond_angles_degrees": [100.2, 107.0, 108.0, 110.4, 111.8, 118.4], "iao_charge": 0.0, "iao_charge_in_the_clean_stack": -0.08}, {"atom": "As44", "bonds_angstrom": {"As54": 2.465, "As26": 2.469, "As47": 2.498}, "bond_angles_degrees": [102.8, 103.0, 104.1], "iao_charge": 0.14, "iao_charge_in_the_clean_stack": -0.08}, {"atom": "Ga37", "bonds_angstrom": {"As29": 2.469, "As45": 2.489, "As49": 2.489}, "bond_angles_degrees": [103.2, 106.5, 106.9], "iao_charge": -0.03, "iao_charge_in_the_clean_stack": 0.08}, {"atom": "Ga33", "bonds_angstrom": {"As35": 2.5, "As32": 2.563, "As23": 2.642, "Ga59": 2.755}, "bond_angles_degrees": [93.0, 93.8, 100.6, 103.3, 107.1, 151.4], "iao_charge": 0.01, "iao_charge_in_the_clean_stack": 0.08}, {"atom": "Ga59", "bonds_angstrom": {"As55": 2.483, "As60": 2.505, "As71": 2.608, "Ga33": 2.755}, "bond_angles_degrees": [96.6, 98.0, 100.4, 104.5, 107.4, 146.2], "iao_charge": 0.02, "iao_charge_in_the_clean_stack": 0.08}], "distances_across_the_defect_angstrom": {"As54–As44": 2.47, "As26–As44": 2.47, "As47–As44": 2.5, "As54–As26": 3.86, "As47–As26": 3.89, "As54–As47": 3.91}, "new_bonds_angstrom": {"As26–As44": 2.47, "Ga33–Ga59": 2.76, "As44–As47": 2.5, "As44–As54": 2.47}, "broken_bonds_angstrom": {"Ga33–As44": 3.63, "Ga37–As44": 3.74, "As44–Ga59": 3.65}, "largest_move_of_a_host_atom_angstrom": {"within 5 Å": 2.3, "beyond": 0.19}, "hirshfeld_spins": {"Ga37": 0.33, "As29": 0.07, "As45": 0.06, "Ga59": 0.06}, "hyperfine_couplings_MHz": [{"atom": "Ga37", "isotope": "Ga-69", "isotropic": 1957.0, "principal_values": [1890.5, 1892.6, 2088.0]}, {"atom": "Ga59", "isotope": "Ga-69", "isotropic": 341.6, "principal_values": [329.1, 334.7, 361.2]}, {"atom": "As45", "isotope": "As-75", "isotropic": 122.5, "principal_values": [106.7, 109.9, 150.8]}, {"atom": "As29", "isotope": "As-75", "isotropic": 86.9, "principal_values": [65.4, 69.4, 125.9]}], "localised_orbitals": [{"eV": 0.48, "spin": "up", "filling": 1.0, "share_on_the_near_atoms": 0.47, "largest_shares": {"Ga37": 0.25, "As29": 0.06, "Ga59": 0.06, "As49": 0.05}}, {"eV": 1.26, "spin": "down", "filling": 0.0, "share_on_the_near_atoms": 0.51, "largest_shares": {"Ga37": 0.24, "Ga59": 0.06, "As29": 0.05, "Ga33": 0.05}}, {"eV": 1.5, "spin": "up", "filling": 0.0, "share_on_the_near_atoms": 0.44, "largest_shares": {"Ga33": 0.14, "Ga59": 0.13, "As71": 0.05, "As23": 0.05}}, {"eV": 1.86, "spin": "up", "filling": 0.0, "share_on_the_near_atoms": 0.5, "largest_shares": {"As44": 0.15, "As26": 0.08, "As54": 0.06, "As47": 0.04}}], "included_correction_for_periodic_images_eV": 0.0, "near_atoms_angstrom": {"As44": [-0.05, -0.16, -0.01], "As47": [-1.31, 2.0, -0.04], "As54": [1.47, 0.05, 1.92], "As26": [1.47, 0.05, -1.94], "Ga33": [-2.77, -2.15, -1.36], "Ga59": [-2.86, -2.04, 1.39], "Ga15": [-0.14, -0.05, -3.77], "Ga37": [-0.1, -3.9, -0.21], "Ga63": [0.0, -0.08, 3.92], "Ga58": [-2.79, 1.95, 1.96], "Ga53": [2.85, -2.02, 1.91], "Ga36": [-2.83, 1.96, -2.01], "Ga52": [2.85, 2.1, 1.89], "Ga27": [2.85, -2.03, -2.01], "Ga40": [0.06, 4.06, -0.09], "Ga30": [2.88, 2.1, -2.12], "As71": [-1.48, -2.02, 3.6], "As23": [-1.45, -2.1, -3.65], "As49": [1.4, -3.98, 1.77], "As32": [-4.17, -0.09, -1.96], "As60": [-4.24, -0.01, 1.89], "As29": [1.47, -4.06, -2.11], "As55": [-4.26, -4.03, 1.88], "As45": [-1.41, -6.01, -0.21], "As35": [-4.23, -4.06, -2.06]}}, "change of HSE06's formation energy in a cell of twice the area, eV": 0.03, "higher_forms_without_the_electronic_search": {"HSE06": [{"eV_higher": 0.04, "net_spin_moment_mu_B": 3}, {"eV_higher": 0.09, "net_spin_moment_mu_B": 1}], "r²SCAN": [{"eV_higher": 0.06, "net_spin_moment_mu_B": 3}, {"eV_higher": 0.16, "net_spin_moment_mu_B": 1, "new_bonds_angstrom": {"Ga15–Ga27": 2.82, "Ga15–Ga30": 2.82, "As26–As44": 2.5, "As26–As47": 2.49, "As26–As54": 2.49}, "broken_bonds_angstrom": {"Ga15–As23": 2.84, "Ga15–As26": 3.22, "As26–Ga27": 3.79, "As26–Ga30": 3.92}}, {"eV_higher": 0.3, "net_spin_moment_mu_B": 1, "new_bonds_angstrom": {"As26–As44": 2.48, "Ga33–Ga59": 2.76, "As44–As47": 2.51, "As44–As54": 2.48}, "broken_bonds_angstrom": {"Ga33–As44": 3.63, "Ga37–As44": 3.75, "As44–Ga59": 3.66}}, {"eV_higher": 0.42, "net_spin_moment_mu_B": 1, "new_bonds_angstrom": {"As26–As44": 2.6}, "broken_bonds_angstrom": {"As26–Ga30": 3.83}}, {"eV_higher": 0.46, "net_spin_moment_mu_B": 1, "new_bonds_angstrom": {"As26–As47": 2.52, "Ga36–Ga40": 2.76, "As44–As47": 2.5, "As47–As54": 2.47}, "broken_bonds_angstrom": {"Ga36–As47": 3.65, "Ga40–As47": 3.69, "As47–Ga58": 3.64}}]}}, {"charge": "−1", "formation_energy_eV": {"HSE06": 4.2, "HISS": 4.82, "r²SCAN": 3.77}, "in_HSE06": {"net_spin_moment_mu_B": 2, "atoms": [{"atom": "As54", "bonds_angstrom": {"Ga53": 2.45, "Ga52": 2.458, "Ga63": 2.467}, "bond_angles_degrees": [107.9, 110.8, 111.0], "iao_charge": 0.0, "iao_charge_in_the_clean_stack": -0.08}, {"atom": "As47", "bonds_angstrom": {"Ga36": 2.449, "Ga40": 2.452, "Ga58": 2.456}, "bond_angles_degrees": [107.1, 107.7, 109.7], "iao_charge": -0.04, "iao_charge_in_the_clean_stack": -0.08}, {"atom": "As26", "bonds_angstrom": {"Ga15": 2.427, "Ga30": 2.445, "Ga27": 2.466}, "bond_angles_degrees": [100.5, 101.3, 103.7], "iao_charge": -0.15, "iao_charge_in_the_clean_stack": -0.08}, {"atom": "As44", "bonds_angstrom": {"Ga59": 2.423, "Ga33": 2.433, "Ga37": 2.454}, "bond_angles_degrees": [100.5, 100.5, 103.8], "iao_charge": -0.18, "iao_charge_in_the_clean_stack": -0.08}], "distances_across_the_defect_angstrom": {"As26–As44": 3.58, "As54–As26": 3.58, "As47–As26": 3.63, "As47–As44": 3.73, "As54–As44": 3.78, "As54–As47": 3.95}, "largest_move_of_a_host_atom_angstrom": {"within 5 Å": 0.34, "beyond": 0.05}, "hirshfeld_spins": {"As54": 0.53, "As47": 0.45, "As26": 0.12, "As44": 0.08}, "hyperfine_couplings_MHz": [{"atom": "As54", "isotope": "As-75", "isotropic": 180.6, "principal_values": [87.3, 92.6, 361.8]}, {"atom": "As47", "isotope": "As-75", "isotropic": 170.6, "principal_values": [91.7, 94.4, 325.8]}, {"atom": "As26", "isotope": "As-75", "isotropic": 166.0, "principal_values": [148.8, 152.4, 196.7]}, {"atom": "As44", "isotope": "As-75", "isotropic": 59.5, "principal_values": [48.2, 50.4, 80.0]}], "localised_orbitals": [{"eV": -0.3, "spin": "up", "filling": 1.0, "share_on_the_near_atoms": 0.51, "largest_shares": {"As44": 0.22, "As54": 0.07, "As45": 0.04, "As35": 0.04}}, {"eV": -0.22, "spin": "up", "filling": 1.0, "share_on_the_near_atoms": 0.38, "largest_shares": {"As26": 0.11, "As44": 0.08, "As54": 0.04, "Ga30": 0.03}}, {"eV": -0.12, "spin": "down", "filling": 1.0, "share_on_the_near_atoms": 0.53, "largest_shares": {"As44": 0.21, "As26": 0.12, "Ga59": 0.04, "As55": 0.04}}, {"eV": 0.59, "spin": "down", "filling": 0.0, "share_on_the_near_atoms": 0.67, "largest_shares": {"As54": 0.18, "As47": 0.18, "As26": 0.08, "As44": 0.04}}, {"eV": 0.75, "spin": "down", "filling": 0.0, "share_on_the_near_atoms": 0.65, "largest_shares": {"As54": 0.25, "As47": 0.19}}], "included_correction_for_periodic_images_eV": 0.07, "near_atoms_angstrom": {"As26": [1.32, 0.08, -1.67], "As44": [-1.27, -1.78, -0.05], "As47": [-1.35, 1.95, -0.08], "As54": [1.44, -0.02, 1.91], "Ga15": [-0.03, 0.01, -3.68], "Ga58": [-2.78, 1.94, 1.92], "Ga27": [2.76, -1.89, -2.02], "Ga59": [-2.79, -2.05, 1.82], "Ga37": [-0.07, -3.92, -0.14], "Ga52": [2.81, 2.02, 1.86], "Ga63": [0.03, -0.08, 3.93], "Ga33": [-2.81, -2.05, -1.91], "Ga53": [2.85, -2.02, 1.92], "Ga40": [0.0, 4.0, -0.11], "Ga36": [-2.84, 2.01, -2.02], "Ga30": [2.8, 1.97, -2.15], "As71": [-1.44, -2.04, 3.89]}}, "change of HSE06's formation energy in a cell of twice the area, eV": 0.05, "higher_forms_without_the_electronic_search": {"HSE06": [{"eV_higher": 0.13, "net_spin_moment_mu_B": 0}], "r²SCAN": [{"eV_higher": 0.02, "net_spin_moment_mu_B": 0}, {"eV_higher": 0.63, "net_spin_moment_mu_B": 0, "new_bonds_angstrom": {"As26–As44": 2.64}, "broken_bonds_angstrom": {"As26–Ga30": 3.68}}, {"eV_higher": 1.04, "net_spin_moment_mu_B": 2, "new_bonds_angstrom": {"Ga15–Ga30": 2.81, "As26–As44": 2.49, "As26–As47": 2.5, "As26–As54": 2.68}, "broken_bonds_angstrom": {"As26–Ga27": 3.6, "As26–Ga30": 3.74}}]}}, {"charge": "−2", "formation_energy_eV": {"HSE06": 4.55, "HISS": 5.4, "r²SCAN": 3.93}, "in_HSE06": {"net_spin_moment_mu_B": 1, "atoms": [{"atom": "As54", "bonds_angstrom": {"Ga63": 2.422, "Ga52": 2.434, "Ga53": 2.441}, "bond_angles_degrees": [100.5, 101.9, 104.0], "iao_charge": -0.17, "iao_charge_in_the_clean_stack": -0.08}, {"atom": "As47", "bonds_angstrom": {"Ga36": 2.451, "Ga40": 2.453, "Ga58": 2.453}, "bond_angles_degrees": [107.7, 108.2, 109.7], "iao_charge": -0.02, "iao_charge_in_the_clean_stack": -0.08}, {"atom": "As26", "bonds_angstrom": {"Ga15": 2.399, "Ga30": 2.44, "Ga27": 2.452}, "bond_angles_degrees": [101.4, 102.1, 102.7], "iao_charge": -0.15, "iao_charge_in_the_clean_stack": -0.08}, {"atom": "As44", "bonds_angstrom": {"Ga33": 2.418, "Ga59": 2.428, "Ga37": 2.452}, "bond_angles_degrees": [101.1, 101.2, 103.2], "iao_charge": -0.17, "iao_charge_in_the_clean_stack": -0.08}], "distances_across_the_defect_angstrom": {"As54–As26": 3.45, "As26–As44": 3.56, "As54–As44": 3.58, "As47–As26": 3.65, "As54–As47": 3.71, "As47–As44": 3.73}, "largest_move_of_a_host_atom_angstrom": {"within 5 Å": 0.33, "beyond": 0.06}, "hirshfeld_spins": {"As47": 0.45}, "hyperfine_couplings_MHz": [{"atom": "As47", "isotope": "As-75", "isotropic": 357.8, "principal_values": [198.7, 198.9, 675.7]}, {"atom": "As26", "isotope": "As-75", "isotropic": 68.0, "principal_values": [58.6, 59.8, 85.7]}, {"atom": "As54", "isotope": "As-75", "isotropic": 64.5, "principal_values": [54.2, 55.4, 83.9]}, {"atom": "As44", "isotope": "As-75", "isotropic": 38.9, "principal_values": [22.7, 23.1, 71.0]}], "localised_orbitals": [{"eV": 0.06, "spin": "down", "filling": 1.0, "share_on_the_near_atoms": 0.54, "largest_shares": {"As44": 0.23, "As26": 0.1, "Ga59": 0.04, "As55": 0.04}}, {"eV": 0.12, "spin": "up", "filling": 1.0, "share_on_the_near_atoms": 0.52, "largest_shares": {"As54": 0.16, "As26": 0.14, "Ga63": 0.04, "As47": 0.03}}, {"eV": 0.17, "spin": "down", "filling": 1.0, "share_on_the_near_atoms": 0.58, "largest_shares": {"As54": 0.24, "As26": 0.1, "Ga63": 0.05, "As44": 0.04}}, {"eV": 0.2, "spin": "up", "filling": 1.0, "share_on_the_near_atoms": 0.41, "largest_shares": {"As54": 0.11, "As47": 0.09, "As44": 0.04, "As31": 0.03}}, {"eV": 0.89, "spin": "down", "filling": 0.0, "share_on_the_near_atoms": 0.65, "largest_shares": {"As47": 0.37}}], "included_correction_for_periodic_images_eV": 0.25, "near_atoms_angstrom": {"As54": [1.22, 0.01, 1.74], "As26": [1.28, 0.07, -1.71], "As44": [-1.29, -1.77, -0.08], "As47": [-1.37, 1.96, -0.05], "Ga15": [-0.02, 0.0, -3.72], "Ga52": [2.74, 1.9, 1.92], "Ga53": [2.75, -1.88, 1.96], "Ga27": [2.75, -1.88, -2.02], "Ga59": [-2.78, -2.03, 1.82], "Ga63": [0.13, -0.06, 3.9], "Ga37": [-0.08, -3.9, -0.13], "Ga58": [-2.78, 1.94, 1.95], "Ga40": [0.0, 4.0, -0.09], "Ga33": [-2.84, -2.07, -1.92], "Ga30": [2.79, 1.94, -2.13], "Ga36": [-2.84, 2.0, -2.01], "As71": [-1.42, -2.0, 3.89]}}, "change of HSE06's formation energy in a cell of twice the area, eV": 0.07}, {"charge": "−3", "formation_energy_eV": {"HSE06": 5.22, "HISS": 6.29, "r²SCAN": 4.43}, "in_HSE06": {"net_spin_moment_mu_B": 0, "atoms": [{"atom": "As54", "bonds_angstrom": {"Ga63": 2.419, "Ga53": 2.421, "Ga52": 2.435}, "bond_angles_degrees": [101.6, 103.0, 103.4], "iao_charge": -0.16, "iao_charge_in_the_clean_stack": -0.08}, {"atom": "As47", "bonds_angstrom": {"Ga36": 2.429, "Ga58": 2.431, "Ga40": 2.435}, "bond_angles_degrees": [100.5, 100.9, 102.1], "iao_charge": -0.17, "iao_charge_in_the_clean_stack": -0.08}, {"atom": "As26", "bonds_angstrom": {"Ga15": 2.396, "Ga27": 2.429, "Ga30": 2.439}, "bond_angles_degrees": [101.7, 102.8, 104.0], "iao_charge": -0.14, "iao_charge_in_the_clean_stack": -0.08}, {"atom": "As44", "bonds_angstrom": {"Ga33": 2.42, "Ga59": 2.43, "Ga37": 2.439}, "bond_angles_degrees": [100.0, 101.2, 103.2], "iao_charge": -0.17, "iao_charge_in_the_clean_stack": -0.08}], "distances_across_the_defect_angstrom": {"As54–As26": 3.46, "As47–As26": 3.51, "As47–As44": 3.53, "As26–As44": 3.56, "As54–As47": 3.57, "As54–As44": 3.57}, "largest_move_of_a_host_atom_angstrom": {"within 5 Å": 0.31, "beyond": 0.08}, "localised_orbitals": [{"eV": 0.25, "spin": "both", "filling": 1.0, "share_on_the_near_atoms": 0.59, "largest_shares": {"As44": 0.25, "As26": 0.09, "Ga59": 0.04, "As55": 0.04}}, {"eV": 0.37, "spin": "both", "filling": 1.0, "share_on_the_near_atoms": 0.6, "largest_shares": {"As54": 0.22, "As26": 0.12, "Ga63": 0.05}}, {"eV": 0.56, "spin": "both", "filling": 1.0, "share_on_the_near_atoms": 0.51, "largest_shares": {"As47": 0.19, "As54": 0.06, "As44": 0.04, "As45": 0.04}}], "included_correction_for_periodic_images_eV": 0.54, "near_atoms_angstrom": {"As54": [1.25, -0.03, 1.74], "As26": [1.31, 0.03, -1.72], "As47": [-1.26, 1.76, -0.06], "As44": [-1.28, -1.77, -0.08], "Ga15": [-0.03, 0.02, -3.7], "Ga52": [2.73, 1.9, 1.91], "Ga58": [-2.76, 1.99, 1.83], "Ga59": [-2.79, -2.01, 1.81], "Ga63": [0.12, -0.06, 3.88], "Ga53": [2.77, -1.9, 1.97], "Ga37": [-0.11, -3.91, -0.13], "Ga27": [2.76, -1.89, -2.03], "Ga40": [-0.13, 3.92, -0.08], "Ga36": [-2.82, 2.05, -1.9], "Ga33": [-2.85, -2.05, -1.91], "Ga30": [2.77, 1.94, -2.12], "As71": [-1.42, -2.0, 3.89]}}, "change of HSE06's formation energy in a cell of twice the area, eV": -0.05}], "to_add_to_HSE06's_formation_energies_eV": {"with Ga from GaAs that is in equilibrium with the element As": -0.93}, "agreement_of_the_functionals": {"formation_energies_of_one_sign": "7 of 7"}, "run_times": ["r²SCAN relaxation in our DFT code, 22 runs (216 to 217 atoms): 143 to 1,477 s each on 16 vCPUs (AMD EPYC, AMD EPYC 9755, Intel Xeon, Intel Xeon 6975P-C, Intel Xeon Platinum 8488C).", "search of the defect's forms with the learned potential PET-MAD, 2 runs (216 atoms): 374 to 432 s each on 16 vCPUs (AMD EPYC).", "r²SCAN single point with a search for lower states in our DFT code (217 atoms): 282 s on 32 vCPUs (Intel Xeon).", "r²SCAN rough single points on the proposed forms in our DFT code, 4 runs (216 atoms): 178 to 671 s each on 16 vCPUs (AMD EPYC, Intel Xeon).", "r²SCAN relaxation in our DFT code, 23 runs (216 atoms): 192 to 1,395 s each on 32 vCPUs (AMD EPYC, AMD EPYC 9755, Intel Xeon).", "relaxations with a learned potential, and not DFT, 14 runs (216 atoms): 5 to 10 s each on one shared H100.", "r²SCAN single point with a search for lower states in our DFT code, 7 runs (216 atoms): 19 to 38 s each on one H100.", "r²SCAN relaxation in our DFT code, 33 runs (216 to 217 atoms): 14 to 39 s each on one H100.", "HSE06 relaxation in our DFT code (217 atoms): 416 s on 32 vCPUs (AMD EPYC).", "HSE06 single point with a search for lower states in our DFT code, 18 runs (216 to 217 atoms): 60 to 186 s each on one H100.", "HSE06 relaxation in our DFT code, 19 runs (216 to 433 atoms): 23 to 153 s each on one H100.", "HISS single point with a search for lower states in our DFT code, 7 runs (216 atoms): 91 to 146 s each on one H100.", "HISS single point with a search for lower states in our DFT code (217 atoms): 97 s on one H200.", "TASK single point with a search for lower states in our DFT code, 7 runs (216 atoms): 19 to 34 s each on one H100.", "TASK single point with a search for lower states in our DFT code (217 atoms): 24 s on one H200.", "HSE06 relaxation in our DFT code (434 atoms): 2,775 s on 60 vCPUs (AMD EPYC)."]}